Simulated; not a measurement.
{"formula": "Li2Ti6O13", "space_group": "C2/m", "property": "point defect", "of": {"defect": "Er on Li's site"}, "method": {"name": "r²SCAN supercell at one k-point, searched from several starting structures in PBEsol, corrected for its size, and set against HSE06's band edges, with the 4f electrons of Er held in the core, as many as Er³⁺ has", "program": "VASP 6.6.1, with our DFT code for the band edges and the permittivity, and pydefect 0.10.1 for the correction", "known_error": "This sort of defect wasn't checked systematically, but donors' levels deeper than 0.1 eV were 0.4 eV from measured ones on average, and anion vacancies' 0.6 eV; any level at which the 4f shell of Er gains or loses an electron is missing, and so is any charge that needs one; formation energies were 0.5 eV off for Schottky and Frenkel pairs, nearly all in halides, and a like calculation of neutral oxygen vacancies was 0.8 eV off."}, "notes": ["Charges from +2 to 0 were calculated, in a supercell of 63 atoms whose images lie 9.5 Å apart. There, at one mean-value k-point, away from Γ, VASP relaxed ten defect structures with PBEsol, and then, with r²SCAN, the best at each charge that the defect held. A relaxation stops, often at its first step in the second functional, once it is predicted to gain under 4 meV more in the first or 8 meV in the second, and that gain is counted. One that runs out of steps may have up to 50 meV left. The size correction (after Kumagai and Oba) uses a static permittivity of 15 to 43 by axis.", "The 4f electrons of Er are held in the core, so any band edge, level or trapping that they would bring is left out.", "Only the nearest neighbours are listed, so longer bonds may be left out. In such a compound of Ti, HSE06's gap may be too wide as well as too narrow, and the levels' depths err with it. The edges' error also passes into the formation energies of charged states, and of those with a shallow or localised carrier.", "The remaining notes are on the crystal's structure and ground state.", "In a wide-gap oxide of Ti, V, Nb, Ta, Mo or W, the gap in r²SCAN is typically 0 to 15% below the measured edge of absorption, by our tests."], "caution": "Some of these results are doubtful; see the notes after them.", "values": {"host_band_gap_eV": 4.63, "stable_charges": [2, 1, 0], "further_charges_may_be_stable": true, "transition_levels": [{"charges": "+2/+1", "above_valence_band_eV": 3.94, "below_conduction_band_eV": 0.69, "kind": "electron localised at the defect"}, {"charges": "+1/0", "above_valence_band_eV": null, "below_conduction_band_eV": null}], "formation_energy_with_fermi_level_at_valence_band_top_eV": {"+2": -6.27, "+1": -2.33, "0": null}, "formation_energy_with_fermi_level_in_mid_gap_eV": -1.65, "growth_for_these_energies": {"favours_the_defect": "most", "chemical_potentials_from_elements_at_0_K_eV": {"Er": -4.79, "Li": -1.78}, "in_equilibrium_with": ["the phases into which the crystal would decompose, in its place", "solid TiO₂ from the Materials Project", "solid Li₂TiO₃ from the Materials Project", "solid Er₃Ti₄O₁₂ (structure by analogy)", "solid Li₅Ti₇O₁₆ (structure by analogy)"]}, "unpaired_electrons_outside_4f_shells": {"+2": 0, "+1": 1}, "capture_of_a_carrier": {"charge_before": 1, "captures": "hole", "zero_phonon_line_eV": 3.94, "relaxation_energy_eV": 0.75, "mean_phonon_energy_meV": 83, "huang_rhys_factor": 9.1, "classical_barrier_to_nonradiative_capture_eV": 3.4, "emission_peak_if_radiative_eV": 3.19, "emission_width_at_300_K_eV": 0.61}}, "structure": {"cell": {"a": 15.377, "b": 3.743, "c": 9.163, "beta": 99.5}, "sites": [["Li", "4i", 0.049, 0, 0.7527], ["Ti", "4i", 0.115, 0, 0.0939], ["Ti", "4i", 0.167, 0, 0.4354], ["Ti", "4i", 0.2295, 0, 0.7711], ["O", "2a", 0, 0, 0], ["O", "4i", 0.0736, 0, 0.2879], ["O", "4i", 0.1292, 0, 0.6129], ["O", "4i", 0.1584, 0, 0.9049], ["O", "4i", 0.2389, 0, 0.2432], ["O", "4i", 0.2958, 0, 0.5725], ["O", "4i", 0.3531, 0, 0.8878]], "relaxed_in": "r²SCAN", "starting_structure": "a measured one from the Crystallography Open Database"}, "ground_state": {"method": "r²SCAN", "program": "our DFT code", "energy_above_hull_meV_per_atom": 27, "magnetic_order": "none"}, "notes_on_the_results": {"notes": ["Aligned by the mean electrostatic potential, HSE06's valence-band top lies 0.66 eV below r²SCAN's, and its conduction-band bottom 0.57 eV above r²SCAN's, whose gap is 3.41 eV with the supercell's settings. Unless it is said below, a deep level stays put while those edges move, so its depth changes by that edge's shift.", "At the level (+2/+1) the electron is localised on a single Ti (one with 6 O neighbours). Its energy is taken from the orbital that it fills, in the distorted cell with that orbital empty, since r²SCAN would spread it out, and moves with the conduction-band bottom from r²SCAN to HSE06. The level (+1/0) isn't given: a further electron may well be held like the one before it, but this method can't show how deeply. It isn't known whether the defect can turn negative.", "At a charge of +2, it has 4 O at 2.15 to 2.32 Å, where Li had 4 O at 1.86 to 2.50 Å, and lies 1.3 Å off the site. At a charge of +1 the defect has the localised electron. 70% of its orbital is on one Ti, with 6% on another Ti nearby. The first Ti's 6 bonds to O, of 1.81 to 2.14 Å, lengthen by between 0.02 and 0.12 Å.", "These energies put the crystal 27 meV per atom above its competing phases of other formulas, which is within the functional's error, so it is taken as level with them, which narrows the chemical potentials' range or fixes them.", "At a charge of +1 the defect can capture a hole from the valence-band top, which frees 3.94 eV. The atoms then move, by 1.1 amu^½ Å in mass-weighted distance, and give 0.75 eV to phonons, so the emission peaks at 3.19 eV. Of that relaxation, 0.40 eV is the correction for the cell's size, mostly for the ions' polarisation beyond it. The motion and its forces are only those within the cell. By the forces that set off that motion, the phonons' mean energy is 83 meV, and so the Huang–Rhys factor is 9.1. That makes the band 0.59 eV wide at half its height in the cold, and 0.61 eV at 300 K. The two states' parabolas cross 3.4 eV up, which is the classical barrier to capture without light. Any error in HSE06's gap passes into these energies. Stiff modes rule the phonons' mean energy, so the Huang–Rhys factor is a lower bound. This isn't the light of a transition within Er's own d or f shells, which wasn't calculated. The hole is taken from its band's edge, though by this method it first traps itself in this crystal, by 0.76 eV, which would lower the zero-phonon line by as much. In our tests in GaN, this method's emission peaks were 0.15 to 0.9 eV too low.", "By this method an electron also traps itself in the perfect crystal, by 0.43 eV, so no more than the rest of its depth binds it to the defect.", "These numbers aren't settled, and are only for information. With the Fermi level at the valence-band top, the formation energy came out at 2.21 eV or less at a charge of 0. A bound isn't a run's energy, but that of the next charge with a weakly bound carrier added.", "O₂ is taken as no richer than at 1000 K and 1 bar, and all else is at 0 K. With the Fermi level less than 3.14 eV above the valence-band top its energy is below zero, so it would form until it had pushed the Fermi level back."]}, "run_times": {"this_property": ["Our DFT code, r²SCAN single point (21 atoms, 36 k-points): 12 s on 4 vCPUs (Intel Xeon).", "Our DFT code, HSE06 single point with band energies (21 atoms, 25 k-points, bands at 5 k-points): 92 s on 16 vCPUs (Intel Xeon).", "Our DFT code, r²SCAN single point with band energies (21 atoms, 80 k-points, bands at 4 k-points): 22 s on 4 vCPUs (Intel Xeon).", "Our DFT code, r²SCAN DFPT Γ-point phonons, permittivity and Born charges with their ground state (21 atoms, 36 k-points, further k-points of its own for the field's response): 48 s on 16 vCPUs (AMD EPYC).", "pydefect, finite-size charge corrections, 10 runs: 2 to 5 s each on 4 vCPUs, summing to 25 s.", "Its runs, timed or not, include those on the perfect crystal, and any on an element, but not those behind its hull of competing phases."]}}